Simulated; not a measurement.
{"formula": "Ca2SiS4", "space_group": "Fddd", "property": "refractive index and optical absorption", "method": {"name": "r²SCAN by independent particles, moved to HSE06's gap, without excitons, local fields, phonons or spin–orbit coupling", "program": "dft", "known_error": "In our tests on 54 crystals with direct gaps over 1.2 eV, it missed the refractive index measured below the gap by 3% on average, while Abbe numbers were about a quarter too high, and absorption near the edge was often only half the measured."}, "notes": ["The onsets share the error of HSE06's gap. In our tests on 150 semiconductors to which it gave 1 to 4 eV, HSE06 missed the measured gap by 0.3 eV on average, and was up to about 1 eV too narrow in ionic ones.", "The remaining notes are on the crystal's structure and ground state.", "The gap in r²SCAN is typically 20 to 30% too narrow, by our tests."], "caution": "The crystal's structure or ground state is in some doubt; see the notes after the results.", "values": {"refractive_index_at_long_wavelengths": 2.09, "electronic_permittivity": 4.36, "refractive_index_at_589_nm": 2.16, "refractive_index_at_589_nm_by_polarisation": {"along a": 2.16, "along b": 2.17, "along c": 2.15}, "birefringence_at_long_wavelengths": 0.017, "birefringence_at_589_nm": 0.019, "abbe_number": 23, "onset_of_direct_absorption_at_1_per_μm_eV": 4.29, "onset_above_band_gap_eV": 0.56, "onset_of_direct_absorption_at_10_per_μm_eV": 4.99, "direct_absorption_at_589_nm_per_μm": 0, "efficiency_of_an_ideal_solar_cell_0.5_μm_thick_by_direct_absorption_percent": 0.0}, "structure": {"origin_choice": 2, "cell": {"a": 7.457, "b": 12.039, "c": 15.099}, "sites": [["Ca", "16f", 0.125, 0.4269, 0.125], ["Si", "8a", 0.125, 0.125, 0.125], ["S", "32h", 0.0384, 0.2646, 0.4497]], "relaxed_in": "r²SCAN", "starting_structure": "a calculated one from the Alexandria database"}, "ground_state": {"method": "r²SCAN", "program": "dft", "energy_above_hull_meV_per_atom": 54, "magnetic_order": "none"}, "notes_on_the_results": {"notes": ["Every transition is moved up by 0.71 eV, which makes the least direct gap 3.88 eV, as in HSE06. The band gap in HSE06 is 3.72 eV, and without phonons nothing is absorbed between the two.", "The transition across r²SCAN's least direct gap, at Γ, is forbidden or nearly so: its Kane energy 2|p|²/m is under 0.01 eV. The first transition at that point whose mean Kane energy is 1 eV or more lies 1.12 eV higher.", "Direct absorption that is under 1 per μm, but can still matter in a thick piece, begins at the least direct gap of 3.88 eV.", "Some polarisation reaches 1 per μm at 4.04 eV, and at 4.45 eV all of them do, a spread of 0.41 eV. By axis, it is first reached at 4.04 eV along a, 4.45 eV along b and 4.30 eV along c.", "Up to 11 eV, the mean ε₂, smoothed by 0.1 eV, has a peak of 8.0 at 6.4 eV.", "The remaining notes are on the crystal's structure and ground state.", "The crystal lies 54 meV per atom above another structure of this formula, one from the Materials Project in space group Pnma."]}, "run_times": {"this_property": ["HSE06 single point with band energies (14 atoms, 3×3×3 k-mesh, bands at 7 k-points): 16 s on 16 vCPUs (AMD EPYC).", "r²SCAN single point with independent-particle optics (14 atoms, 63 k-points, 131 bands, k·p interpolation between the k-points): 59 s on 4 vCPUs (Intel Xeon).", "r²SCAN single point with independent-particle optics (14 atoms, 63 k-points, 1 k-point for the optics, 48 empty bands): 17 s on 4 vCPUs (Intel Xeon).", "Together these used 9.3 vCPU-minutes."]}}